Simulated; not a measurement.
{"material": "amorphous Mg₀.₇La₀.₃O₁.₁₅ on 4H-SiC", "family": "amorphous insulators on GaN and silicon carbide", "design": {"channel": "4H-SiC", "host": "Mg", "guest": "La", "share": 0.3, "nitrogen": 0}, "what": "one cell of amorphous Mg₀.₇La₀.₃O₁.₁₅", "formula": "La16Mg37O61", "method": "Quenched from the melt with the learned potential PET-MAD, which also gave the vibrations, and relaxed with its cell in r²SCAN (our DFT code). The gap with vibrations is from one snapshot, so its difference from the gap at rest is noisy. A gap is at Γ. It passes over one filled level for every 20 anions, and up to as many empty ones that are spread over fewer than ten atoms. The optical permittivity is from r²SCAN in VASP.", "check_against_measurements": {"summary": "Barriers for holes were compared with 18 photoemission values from three groups, mostly of simple oxides on GaN. A change of insulator within one group's values was 0.63 eV off, against 1.03 eV for predicting no change, but among the metal oxides alone it was hardly better than predicting no change. Barriers for electrons failed the same check (1.6 eV off, no better than no change), and oxynitrides, the interface's own dipole and the other properties are unchecked.", "properties": {"barrier for holes": {"bar": "missed, with an error in a change of 0.63 eV, where 0.5 was allowed and predicting no change gives 1.03", "least_change_taken_as_resolved": "0.65 eV"}}, "failed": {"barrier for electrons": "an error in a change of 1.63 eV, against a bar of 0.50 and 1.60 for predicting no change"}}, "known_limit": "Against 12 measured cases on GaN and SiC, ten of this method's conduction edges were within about 0.8 eV, as often high as low. MgO's was about 3 eV too low, and that of an oxide of Al and Ti 1.5 eV too high. So a change in the barrier for electrons between insulators was no better than predicting none.", "caveats": ["By our own rule, a cell is partly crystallised if its cations' strongest Bragg peak is over half a perfect crystal's. Glassy ones have 0.15 to 0.4 of it, and some lie between.", "The hybrid's gaps of these glasses can miss those of real films by about 2 eV either way. Silica's is 9.9 eV against a measured 8.9 (Afanas'ev and Stesmans, 2000), and MgO's barriers on GaN are 2.3 eV for holes and 0.1 for electrons, against a measured 1.2 and 2.8 (Supardan and colleagues, 2019)."], "quench_ps": 13.8, "partly_crystallised": false, "density_g_cm3": 4.332, "optical_permittivity_zz": 3.398, "gap_ev": {"r2scan": 3.55, "hse06": 4.514, "dielectric_dependent_pbe0": 5.636, "dielectric_dependent_pbe0_with_vibrations": 5.161}, "cations": {"La": {"anions_around": 6.812, "median_bond_angstrom": 2.495}, "Mg": {"anions_around": 4.622, "median_bond_angstrom": 2.029}}, "largest_force_left_ev_angstrom": 0.052, "structure_from_learned_potential": {"lattice_angstrom": [[11.631, 0.0, 0.0], [0.0, 11.631, 0.0], [0.0, 0.0, 11.631]], "sites_fractional": [["O", 0.3999, 0.1954, 0.1383], ["O", 0.9348, 0.7212, 0.9327], ["Mg", 0.7588, 0.6644, 0.2607], ["O", 0.0133, 0.4714, 0.6163], ["Mg", 0.3153, 0.6823, 0.7646], ["Mg", 0.0456, 0.8422, 0.8543], ["La", 0.4228, 0.5244, 0.5369], ["Mg", 0.3702, 0.7948, 0.545], ["O", 0.0969, 0.5239, 0.3451], ["Mg", 0.4127, 0.3183, 0.2754], ["O", 0.5947, 0.9155, 0.0807], ["Mg", 0.7101, 0.2713, 0.6091], ["Mg", 0.2968, 0.0142, 0.7135], ["O", 0.6753, 0.4358, 0.5527], ["O", 0.8787, 0.2425, 0.6356], ["Mg", 0.7108, 0.2777, 0.9223], ["La", 0.8368, 0.5816, 0.5913], ["O", 0.9983, 0.723, 0.561], ["O", 0.6772, 0.7991, 0.3286], ["La", 0.7561, 0.5447, 0.9787], ["O", 0.458, 0.3454, 0.6473], ["La", 0.8913, 0.198, 0.4391], ["Mg", 0.783, 0.9218, 0.6697], ["Mg", 0.5878, 0.1593, 0.3295], ["O", 0.247, 0.431, 0.5581], ["O", 0.6068, 0.9362, 0.5537], ["Mg", 0.6942, 0.9376, 0.218], ["Mg", 0.6516, 0.7829, 0.4938], ["O", 0.828, 0.2836, 0.0492], ["O", 0.7737, 0.0898, 0.2725], ["O", 0.3893, 0.8407, 0.7085], ["O", 0.0267, 0.915, 0.0178], ["O", 0.8017, 0.3495, 0.3306], ["La", 0.4739, 0.2118, 0.7989], ["O", 0.2629, 0.6732, 0.5937], ["O", 0.858, 0.9909, 0.5218], ["O", 0.2407, 0.3333, 0.2799], ["O", 0.7454, 0.7573, 0.6269], ["O", 0.4361, 0.7298, 0.1962], ["Mg", 0.6013, 0.442, 0.7128], ["Mg", 0.338, 0.8805, 0.8895], ["Mg", 0.9805, 0.3019, 0.9742], ["Mg", 0.4698, 0.0211, 0.4691], ["Mg", 0.6477, 0.3913, 0.3871], ["O", 0.6684, 0.7217, 0.9493], ["O", 0.0517, 0.8254, 0.3458], ["O", 0.6597, 0.9343, 0.8022], ["O", 0.2356, 0.1753, 0.709], ["Mg", 0.9477, 0.3642, 0.7327], ["O", 0.9934, 0.2288, 0.261], ["Mg", 0.1624, 0.5451, 0.6556], ["La", 0.3794, 0.0148, 0.207], ["Mg", 0.498, 0.805, 0.3343], ["O", 0.9159, 0.4448, 0.8818], ["O", 0.8415, 0.8841, 0.1493], ["O", 0.6762, 0.1809, 0.4724], ["O", 0.922, 0.9395, 0.7752], ["Mg", 0.135, 0.7837, 0.635], ["La", 0.408, 0.4989, 0.9343], ["O", 0.0824, 0.1494, 0.0313], ["Mg", 0.7597, 0.2473, 0.1977], ["Mg", 0.4882, 0.5579, 0.2205], ["O", 0.5007, 0.7113, 0.4812], ["La", 0.0378, 0.0992, 0.7009], ["O", 0.5601, 0.9926, 0.3219], ["O", 0.5992, 0.1625, 0.9669], ["O", 0.4246, 0.0767, 0.6202], ["Mg", 0.1051, 0.4097, 0.4783], ["O", 0.5976, 0.2886, 0.2286], ["O", 0.1741, 0.6467, 0.1093], ["O", 0.1777, 0.049, 0.2749], ["Mg", 0.5706, 0.0031, 0.943], ["La", 0.9442, 0.4443, 0.2355], ["O", 0.1811, 0.9568, 0.8242], ["O", 0.3349, 0.3102, 0.9106], ["La", 0.318, 0.2412, 0.5392], ["O", 0.6369, 0.6029, 0.1583], ["O", 0.8607, 0.6055, 0.3844], ["O", 0.2874, 0.9152, 0.0525], ["Mg", 0.0215, 0.6627, 0.4074], ["Mg", 0.1454, 0.2055, 0.3274], ["La", 0.5996, 0.719, 0.7662], ["Mg", 0.2097, 0.3213, 0.7935], ["La", 0.0722, 0.5691, 0.9272], ["La", 0.9716, 0.0539, 0.1715], ["La", 0.2289, 0.2738, 0.0786], ["O", 0.423, 0.1703, 0.3793], ["O", 0.661, 0.2887, 0.764], ["O", 0.7111, 0.558, 0.7702], ["Mg", 0.1854, 0.9276, 0.3956], ["La", 0.8083, 0.8736, 0.9491], ["O", 0.586, 0.4025, 0.9659], ["O", 0.1416, 0.7162, 0.7888], ["Mg", 0.9764, 0.8774, 0.4947], ["O", 0.0842, 0.4146, 0.0756], ["O", 0.4654, 0.572, 0.7402], ["O", 0.098, 0.2373, 0.484], ["Mg", 0.1588, 0.0062, 0.9824], ["O", 0.0519, 0.2665, 0.8201], ["La", 0.0086, 0.7617, 0.1482], ["Mg", 0.5213, 0.9614, 0.7], ["O", 0.3687, 0.4683, 0.1336], ["O", 0.3556, 0.8992, 0.4082], ["Mg", 0.2105, 0.502, 0.2092], ["Mg", 0.5718, 0.7479, 0.0872], ["O", 0.4884, 0.4548, 0.3577], ["O", 0.2233, 0.4948, 0.8078], ["Mg", 0.534, 0.2737, 0.0731], ["Mg", 0.3087, 0.7448, 0.0856], ["Mg", 0.7092, 0.0128, 0.4429], ["O", 0.4319, 0.0152, 0.8479], ["O", 0.1313, 0.9398, 0.5609], ["O", 0.3758, 0.7144, 0.9286], ["O", 0.8803, 0.6063, 0.1404]]}, "structure_after_r2scan": {"lattice_angstrom": [[11.513, -0.281, -0.248], [-0.281, 11.915, -0.039], [-0.248, -0.039, 11.464]], "sites_fractional": [["O", 0.4002, 0.2134, 0.1278], ["O", 0.9501, 0.7334, 0.9337], ["Mg", 0.7622, 0.6989, 0.2523], ["O", 0.0028, 0.4677, 0.6073], ["Mg", 0.3221, 0.6706, 0.769], ["Mg", 0.0426, 0.8567, 0.8582], ["La", 0.4101, 0.5119, 0.5282], ["Mg", 0.3732, 0.7818, 0.5439], ["O", 0.1011, 0.5306, 0.3502], ["Mg", 0.4154, 0.3208, 0.2686], ["O", 0.614, 0.9046, 0.0587], ["Mg", 0.7108, 0.2608, 0.6047], ["Mg", 0.2733, 0.0194, 0.7085], ["O", 0.6886, 0.422, 0.5463], ["O", 0.8813, 0.2329, 0.6467], ["Mg", 0.7071, 0.2806, 0.9174], ["La", 0.8321, 0.5803, 0.5907], ["O", 0.0076, 0.7163, 0.5782], ["O", 0.6745, 0.818, 0.3403], ["La", 0.7576, 0.5449, 0.97], ["O", 0.4542, 0.3392, 0.6248], ["La", 0.8918, 0.1876, 0.4442], ["Mg", 0.7715, 0.9261, 0.67], ["Mg", 0.5936, 0.1513, 0.3224], ["O", 0.2319, 0.4146, 0.5819], ["O", 0.5995, 0.9284, 0.5543], ["Mg", 0.6836, 0.9318, 0.212], ["Mg", 0.6447, 0.7782, 0.4959], ["O", 0.8225, 0.3135, 0.0472], ["O", 0.7714, 0.072, 0.2721], ["O", 0.3975, 0.8212, 0.7105], ["O", 0.0107, 0.9362, 0.0343], ["O", 0.8171, 0.3422, 0.3445], ["La", 0.4653, 0.2081, 0.7859], ["O", 0.2548, 0.6669, 0.5923], ["O", 0.8623, 0.985, 0.5246], ["O", 0.244, 0.3389, 0.2756], ["O", 0.7518, 0.7589, 0.6242], ["O", 0.4444, 0.725, 0.1976], ["Mg", 0.6033, 0.4321, 0.6971], ["Mg", 0.3216, 0.8686, 0.8856], ["Mg", 0.9698, 0.3404, 0.9747], ["Mg", 0.4735, 0.0228, 0.4689], ["Mg", 0.6563, 0.3889, 0.3761], ["O", 0.6721, 0.7139, 0.9374], ["O", 0.0505, 0.8307, 0.3603], ["O", 0.6527, 0.9329, 0.8014], ["O", 0.224, 0.1802, 0.6965], ["Mg", 0.9517, 0.3647, 0.7314], ["O", 0.9646, 0.2045, 0.2329], ["Mg", 0.1531, 0.5446, 0.6469], ["La", 0.3426, 0.0434, 0.216], ["Mg", 0.489, 0.8187, 0.3305], ["O", 0.9204, 0.4605, 0.8673], ["O", 0.8341, 0.8468, 0.169], ["O", 0.6766, 0.1549, 0.4758], ["O", 0.9125, 0.9438, 0.7823], ["Mg", 0.1504, 0.7819, 0.651], ["La", 0.4282, 0.5017, 0.9336], ["O", 0.1643, 0.1238, 0.1148], ["Mg", 0.7883, 0.2343, 0.1966], ["Mg", 0.4944, 0.5662, 0.2223], ["O", 0.4957, 0.698, 0.4805], ["La", 0.0274, 0.1029, 0.7266], ["O", 0.5415, 0.9906, 0.3057], ["O", 0.6001, 0.1608, 0.9629], ["O", 0.4101, 0.0704, 0.6151], ["Mg", 0.0972, 0.4101, 0.4739], ["O", 0.619, 0.2825, 0.23], ["O", 0.1753, 0.6478, 0.114], ["O", 0.1721, 0.0603, 0.3351], ["Mg", 0.5646, 0.0034, 0.9377], ["La", 0.9344, 0.4575, 0.2398], ["O", 0.1642, 0.9852, 0.8381], ["O", 0.3418, 0.3252, 0.8808], ["La", 0.2967, 0.2263, 0.5155], ["O", 0.6408, 0.6125, 0.1496], ["O", 0.8627, 0.6172, 0.3727], ["O", 0.2801, 0.8999, 0.0593], ["Mg", 0.0279, 0.6667, 0.4164], ["Mg", 0.1289, 0.2162, 0.2888], ["La", 0.5973, 0.7178, 0.7536], ["Mg", 0.2172, 0.3432, 0.7583], ["La", 0.0794, 0.5849, 0.9293], ["La", 0.9761, 0.0171, 0.2162], ["La", 0.234, 0.2908, 0.0475], ["O", 0.4273, 0.1723, 0.3723], ["O", 0.6563, 0.2854, 0.7566], ["O", 0.7074, 0.5564, 0.7574], ["Mg", 0.1887, 0.9267, 0.4252], ["La", 0.8013, 0.8725, 0.9558], ["O", 0.5926, 0.3991, 0.9639], ["O", 0.1753, 0.7555, 0.818], ["Mg", 0.9746, 0.8692, 0.5181], ["O", 0.0845, 0.4214, 0.083], ["O", 0.461, 0.565, 0.7295], ["O", 0.0856, 0.2508, 0.4529], ["Mg", 0.1627, 0.0034, 0.0042], ["O", 0.0625, 0.28, 0.843], ["La", 0.0173, 0.7587, 0.1487], ["Mg", 0.5073, 0.9555, 0.7], ["O", 0.3661, 0.4762, 0.1236], ["O", 0.3532, 0.8918, 0.4159], ["Mg", 0.2082, 0.4989, 0.205], ["Mg", 0.5592, 0.7434, 0.0631], ["O", 0.4971, 0.4538, 0.351], ["O", 0.2192, 0.5187, 0.806], ["Mg", 0.5483, 0.2704, 0.0738], ["Mg", 0.3152, 0.7411, 0.0897], ["Mg", 0.7088, 0.9916, 0.4344], ["O", 0.4174, 0.0102, 0.8433], ["O", 0.1412, 0.9359, 0.5898], ["O", 0.4019, 0.7127, 0.9402], ["O", 0.896, 0.603, 0.1238]]}, "run_times": ["r²SCAN and HSE06 on the channel's crystal in our DFT code (8 atoms): 8 s on 16 vCPUs (Intel Xeon).", "melt, quench and vibrations of the glass with PET-MAD, 6 runs (114 atoms): 1,351 to 1,488 s each on 4 vCPUs (Intel Xeon).", "r²SCAN relaxation of the glass in our DFT code, 6 runs (114 atoms): 117 to 315 s each on 16 vCPUs (AMD EPYC, Intel Xeon).", "levels of the glass in our DFT code, once with HSE06 and twice with dielectric-dependent PBE0, 6 runs (114 atoms): 293 to 577 s each on 16 vCPUs (AMD EPYC, Intel Xeon).", "melt and quench of the insulator on the channel with PET-MAD, 10 runs (281 atoms): 624 to 1,552 s each on 16 vCPUs (AMD EPYC, Intel Xeon).", "r²SCAN relaxation of the stack in our DFT code, 10 runs (377 atoms): 259 to 656 s each on 16 vCPUs (Intel Xeon)."]}